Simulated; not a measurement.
{"formula": "Y3Co2Ge3", "space_group": "Cmcm", "property": "orbital make-up of the electronic states", "method": {"name": "r²SCAN, with Löwdin's projections of the states", "program": "our DFT code", "known_error": "In our tests on 61 crystals, our DFT code and VASP agreed within 0.05 eV on a centre and 1 point on a share nine times in ten, but another choice of orbitals often changes a share by 10 to 60% of itself, and typically moves a centre by 0.1 eV, or by 0.3 for an early metal's d and 0.7 for a metal's p."}, "notes": ["Our DFT code projects the states on free atoms' orbitals, made orthogonal by Löwdin's method, and our own script averages over energy, so counts and shares are approximate.", "A shell's centre is the mean energy of the middle 80% of its filled states, over all its element's atoms, and its marks are the means around their 10% and 90% points. Its count includes its share of the bonds, so a formally empty shell has one too.", "Energies are from the Fermi level, and states are counted down to −12 eV, or −17 for Y 4d, Ge 4s and Ge 4p. A shell may have gaps between its marks, so its centre is a mean and needn't be a level. Weight in a distant band can pull a mark far out, and the centre too.", "Densities of states are of both spins, and are converged to about 5%, except beside narrow peaks and in dips. Those at the Fermi level are averaged over about 0.1 eV, so beside a steep edge they take in its tail.", "The rest of the states lies in shells that aren't named, such as most elements' outer s, or in no orbital, as between the atoms. Most metals' empty p shells aren't projected on, so their neighbours' counts and shares take in part of that weight.", "The d shell of Y is wide enough to take in part of the neighbours' states, so its weight in the filled states and at the Fermi level can be too high.", "The remaining notes are on the crystal's structure and ground state.", "r²SCAN puts the magnetic metals Cr, Fe and Co too low in energy beside many of their compounds, so one that has been made can seem unstable, most of all where that element is among its competing phases.", "r²SCAN can give a metal moments that are too large, or that the real one lacks, and can choose the wrong order."], "structure": {"cell": {"a": 4.191, "b": 10.47, "c": 13.938}, "sites": [["Y", "4c", 0, 0.1367, 0.25], ["Y", "8f", 0, 0.4157, 0.1096], ["Co", "8f", 0, 0.29, 0.5867], ["Ge", "4c", 0, 0.8336, 0.25], ["Ge", "8f", 0, 0.122, 0.0411]], "relaxed_in": "r²SCAN", "starting_structure": "a calculated one from the Materials Cloud three-dimensional crystals database, as copied in the data set Massive Atomic Diversity"}, "values": {"filled_shells": {"Y 4d": {"electrons_per_atom": 2.1, "centre_eV": -2.33, "lower_mark_eV": -7.3, "upper_mark_eV": -0.5}, "Co 3d": {"electrons_per_atom": 7.9, "centre_eV": -1.93, "lower_mark_eV": -3.4, "upper_mark_eV": -0.7}, "Ge 4s": {"electrons_per_atom": 1.4, "centre_eV": -8.87, "lower_mark_eV": -10.2, "upper_mark_eV": -5.8}, "Ge 4p": {"electrons_per_atom": 3.1, "centre_eV": -2.78, "lower_mark_eV": -4.9, "upper_mark_eV": -0.9}}, "states_at_the_fermi_level_per_eV_per_atom": 0.32, "mean_states_per_eV_per_atom_in_ranges_from_the_fermi_level": {"−1.5 to 0 eV": 0.91, "−0.3 to 0 eV": 0.33, "0 to 0.3 eV": 0.29, "0 to 1.5 eV": 0.57}, "shares_at_the_fermi_level_percent": {"Co 3d": 40, "Y 4d": 35, "Ge 4p": 19, "Ge 4s": 1, "the rest": 5}, "states_at_the_fermi_level_per_eV_per_atom_of_its_element": {"Y 4d": 0.3, "Co 3d": 0.51, "Ge 4s": 0.011, "Ge 4p": 0.16}}, "ground_state": {"method": "r²SCAN", "program": "our DFT code", "energy_above_hull_meV_per_atom": 11, "magnetic_order": "antiferromagnetic"}, "notes_on_the_results": {"notes": ["Within 1.5 eV of the Fermi level the density of states, per eV and atom and averaged over about 0.1 eV, is highest (1.72) at −0.85 eV. It stays above half of that from −1.13 to −0.48 eV. Within 1.5 eV of the Fermi level it is lowest (0.28) at +0.20 eV."]}, "run_times": {"this_property": ["Our DFT code, r²SCAN single point with density of states (32 atoms, 108 k-points, 560-point k-mesh for the density of states, spin-polarised): 8.5 min on 16 vCPUs (AMD EPYC)."]}}